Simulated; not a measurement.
{"formula": "MgCd3Te4", "space_group": "I-42m", "property": "point defect", "of": {"defect": "Gd on Cd's site", "site": ["Cd", "4d", 0, 0.5, 0.25]}, "method": {"name": "r²SCAN+rVV10 supercell at one k-point, searched from several starting structures in PBEsol, corrected for its size, and set against HSE06's band edges, with the 4f electrons of Gd held in the core, as many as Gd³⁺ has, but put in the valence for a final correction to the energy", "program": "VASP 6.6.1, with our DFT code for the band edges and the permittivity, and pydefect 0.10.1 for the correction", "known_error": "This sort of defect wasn't checked systematically, but donors' levels deeper than 0.1 eV were 0.4 eV from measured ones on average, and anion vacancies' 0.6 eV; any level at which the 4f shell of Gd gains or loses an electron is missing, and so is any charge that needs one; formation energies were 0.5 eV off for Schottky and Frenkel pairs, nearly all in halides, and a like calculation of neutral oxygen vacancies was 0.8 eV off. The correction for Gd's 4f electrons hasn't been checked against measurement."}, "notes": ["Only the nearest neighbours are listed, so longer bonds may be left out.", "The remaining notes are on the crystal's structure and ground state.", "The gap in r²SCAN+rVV10 is typically 20 to 30% too narrow, by our tests.", "With spin–orbit coupling a gap in r²SCAN+rVV10 is usually too narrow, so it needn't be nearer the real one than the gap without."], "caution": "Some of these results are doubtful; see the notes after them.", "values": {"host_band_gap_eV": 2.01, "stable_charges": [1, 0], "transition_levels": [{"charges": "+1/0", "above_valence_band_eV": 1.99, "below_conduction_band_eV": 0.02, "kind": "shallow donor"}], "formation_energy_with_fermi_level_at_valence_band_top_eV": {"+1": -0.03, "0": 1.96, "-1": null}, "formation_energy_with_fermi_level_in_mid_gap_eV": 0.98, "growth_for_these_energies": {"favours_the_defect": "most", "chemical_potentials_from_elements_at_0_K_eV": {"Gd": -2.57, "Cd": 0.0}, "in_equilibrium_with": ["elemental Cd", "solid MgTe from the Materials Project", "solid Gd₂Te₃ from the Materials Project"]}}, "structure": {"cell": {"a": 6.497, "c": 12.993}, "sites": [["Mg", "2a", 0, 0, 0], ["Cd", "2b", 0, 0, 0.5], ["Cd", "4d", 0, 0.5, 0.25], ["Te", "8i", 0.2472, 0.2472, 0.1237]], "relaxed_in": "r²SCAN+rVV10", "starting_structure": "a calculated one from the Alexandria database"}, "ground_state": {"method": "r²SCAN+rVV10", "program": "our DFT code", "energy_above_hull_meV_per_atom": 2, "magnetic_order": "none"}, "notes_on_the_results": {"notes": ["Charges from +1 to −1 were calculated, in a supercell of 48 atoms whose images lie 12.2 Å apart. There, at one mean-value k-point, away from Γ, VASP relaxed ten defect structures with PBEsol, and then, with r²SCAN+rVV10, the best at each charge that the defect held. A relaxation stops, often at its first step in the second functional, once it is predicted to gain under 4 meV more in the first or 8 meV in the second, and that gain is counted. One that runs out of steps may have up to 50 meV left. The size correction (after Kumagai and Oba) uses a static permittivity of 9.5. Of two sites it is on the one that is lowest at a charge of +1, by 0.00 eV in PBEsol. Its other charges were started only there, and on another site its levels may differ.", "Aligned by the mean electrostatic potential, HSE06's valence-band top lies 0.24 eV below r²SCAN+rVV10's, and its conduction-band bottom 0.14 eV above r²SCAN+rVV10's, whose gap is 1.63 eV with the supercell's settings. These values leave out spin–orbit coupling, which narrows the ground state's gap by 0.26 eV. Unless it is said below, a deep level stays put while those edges move, so its depth changes by that edge's shift.", "The level (+1/0) is shallow: no deeper state of its electron was found by a search that began in PBEsol, and a hydrogen-like model with a calculated band mass of 0.14 free-electron masses binds it by roughly 0.021 eV. No negative state was found to be stable in the gap (though the crossing (+1/−1) lies only 0.09 eV inside the conduction band).", "At a charge of +1, it has 4 Te at 2.95 Å, where Cd had 4 Te at 2.82 Å.", "At a charge of −1 it or the atoms near it can rearrange, but the best such structure that was found misses being stable by 0.20 eV where it comes nearest: it has 4 Te at 2.97 to 3.07 Å and 1 Cd at 3.01 Å, where Cd had 4 Te at 2.82 Å, and lies 0.4 Å off the site, and one Cd atom has moved 1.8 Å towards the defect's site.", "These energies put the crystal 2 meV per atom above its competing phases of other formulas, which is within the functional's error, so it is taken as level with them, which narrows the chemical potentials' range or fixes them.", "The 4f electrons of Gd are held in the core, so any band edge, level or trapping that they would bring is left out. But the competing phases have those electrons in the valence. So VASP repeated the finished supercell that way at a charge of +1, with the atoms held and seven more unpaired electrons, and likewise the ferromagnetic metal. That moved the formation energy by +0.18 eV at +1, which the energies here include. The change at +1 is taken to hold at a charge of 0 too, where Gd's own state is much the same. The change wasn't calculated at a charge of −1, where Gd's share of the defect's electrons, or of their spin, may differ. An energy or a crossing that is quoted there borrows another charge's change. That matters most where Gd has an unpaired electron, which may gain a few tenths of an eV by aligning with the 4f spin. Each charge's spin and structure were chosen with the 4f electrons still in the core.", "With the Fermi level at the valence-band top, the formation energy is roughly 4.18 eV at a charge of −1. By these runs that charge is never stable, and in a larger cell the defect may not keep it.", "With the Fermi level less than 0.03 eV above the valence-band top its energy is below zero, so it would form until it had pushed the Fermi level back."]}, "run_times": {"this_property": ["Our DFT code, r²SCAN single point, 2 runs (8 atoms): 9 s (32 k-points) and 12 s (147 k-points) on 4 vCPUs (AMD EPYC).", "Our DFT code, r²SCAN single point with band energies, 3 runs (8 atoms): from 8 s (32 k-points, bands at 10 k-points) to 14 s (32 k-points, bands at 39 k-points) on 4 vCPUs (AMD EPYC), summing to 33 s.", "Our DFT code, HSE06 single point with band energies (8 atoms, 32 k-points, bands at 1 k-point): 45 s on 16 vCPUs (AMD EPYC).", "Our DFT code, r²SCAN DFPT Γ-point phonons, permittivity and Born charges with their ground state (8 atoms, 75 k-points, 7×7×7 k-mesh for the density and further k-points of its own for the field's response): 57 s on 16 vCPUs (AMD EPYC).", "pydefect, finite-size charge corrections, 12 runs: 2 to 3 s each on 4 vCPUs, summing to 26 s.", "Its runs, timed or not, include those on the perfect crystal, and any on an element, but not those behind its hull of competing phases."]}}